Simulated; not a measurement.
{"formula": "MnSb2S4", "space_group": "C2/m", "property": "Mössbauer parameters", "of": {"nucleus": "121Sb"}, "method": {"name": "r²SCAN+rVV10", "program": "dft", "known_error": "In our tests its isomer shifts missed 16 measured ones by 0.5 mm/s on average, and its quadrupole couplings missed 83 measured ones of various elements, three of them Sb's, by 10% in the median."}, "notes": ["The parameters are for atoms at rest. Velocities are for the γ ray of 37.13 keV. The coupling is eQVzz, for the ground level's tabulated quadrupole moment Q of −543 mb (Stone, IAEA, INDC(NDS)-0833, 2021).", "The hyperfine field rests on the calculated magnetic order, leaves out its orbital and dipolar parts, and isn't given as a value. At Sb in Pd₂MnSb it was 15% too large (Phys. Rev. C 13, OSTI 7362589).", "The isomer shift is against InSb, from the density at the nucleus by a straight line that is fitted to the measured shifts of 16 sites. In our tests that line put InSb itself at +0.47 mm/s, and not at zero. How well it ranks similar crystals hasn't been tested.", "Spin–orbit coupling is left out, which can move the gradients at and beside Sb. In our tests it moved some heavy elements' by next to nothing, and Bi's in Bi₂Se₃ by over half.", "The gradients are those of the magnetic state, whose order, uneven filling of the orbitals or slight distortion can give a site a gradient or an asymmetry that the structure's symmetry forbids.", "The remaining notes are on the crystal's structure and ground state.", "A crystal with this formula and space group has been made, but this one began from another, predicted structure, and needn't have the same arrangement of atoms.", "A non-collinear magnetic order, of which none was calculated, may be lower.", "Without a U, the gap in r²SCAN+rVV10 of a compound with moments on an open d shell can be several times too narrow.", "r²SCAN+rVV10 can choose the wrong magnetic order, or give one to a crystal that really has none."], "values": {"sites": {"Sb": {"isomer_shift_mm_per_s": -5.98, "quadrupole_coupling_mm_per_s": 9.09, "Vzz_1e21_V_per_m2": -20.7, "asymmetry": 0.15, "Vzz_axis": "at 33° to its shortest bond (to S)", "contact_hyperfine_field_T": null}}}, "structure": {"cell": {"a": 12.422, "b": 3.788, "c": 7.92, "beta": 108.21}, "sites": [["Mn", "2a", 0, 0, 0], ["Sb", "4i", 0.2446, 0, 0.7578], ["S", "4i", 0.136, 0, 0.3152], ["S", "4i", 0.3776, 0, 0.0659]], "relaxed_in": "r²SCAN+rVV10", "starting_structure": "a guess, made by putting other elements into another crystal's structure, and relaxing or resizing it with learned potentials"}, "ground_state": {"method": "r²SCAN+rVV10", "program": "dft", "energy_above_hull_meV_per_atom": 13, "magnetic_order": "antiferromagnetic"}, "notes_on_the_results": {"notes": ["At Sb the calculation gives a contact hyperfine field of size 2.7 T.", "By Löwdin's projections, Sb's valence shell holds 1.87 s and 2.37 p electrons, of which the p orbital along the axis of Vzz holds 0.90 electrons, and the two across it 0.73 each on average. These counts move charge from anions to cations, so they compare only between sites with like neighbours, and to about 0.03 electron. In our tests an imbalance of under 0.2 electron followed the gradient poorly. In a few test crystals an s electron was worth about −19 mm/s of shift, and a p electron +1.", "The remaining notes are on the crystal's structure and ground state.", "Another structure of this formula, a measured one (COD 9011491) in space group Pnma, lies 11 meV per atom below the crystal."]}, "run_times": {"this_property": ["r²SCAN+rVV10 single point with electric field gradients (14 atoms, 120 k-points, spin-polarised): 53 s on 16 vCPUs (Intel Xeon).", "r²SCAN+rVV10 single point (14 atoms, 120 k-points, spin-polarised): 40 s on 16 vCPUs (AMD EPYC).", "Together these used 25 vCPU-minutes."]}}